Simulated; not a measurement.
{"formula": "Cr3IrB3", "space_group": "Cmcm", "property": "relaxed structure and formation energy", "method": {"name": "r²SCAN", "program": "dft", "known_error": "On magnetic metals in our tests, it missed measured formation enthalpies by 0.08 eV per atom and volumes by 2% on average. Its competing phases and elements may have used any of our builds. Put on one zero, their energies agreed within 0.13 meV per atom in nine of ten, but about one magnetic run in fifty ended in another state."}, "notes": ["The values with spin–orbit coupling rest on a further run, with no atom moved and the spins started along c. All the others leave it out.", "The hull is built from a list of measured and predicted phases of these elements, in the same method. Most of those were relaxed by a learned potential and then loosely by DFT, which in a few left the potential's cell as it was.", "In our tests the cohesive energies of 22 transition metals missed by 0.4 eV per atom on average, and a compound carries its elements' errors in proportion.", "The states at the Fermi level are averaged over about 0.1 eV.", "A label such as Cr1 counts that element's sites, in the structure's order.", "Our list of phases has no other structure of this formula, so none was compared.", "r²SCAN puts the magnetic metals Cr, Fe and Co too low in energy beside many of their compounds, so one that has been made can seem unstable, most of all where that element is among its competing phases. In our tests, the formation energies of CoSb, Co₂P, Zr₂Co, HfCo₂, FeGe, FeSi and Cr₃Si lay about 0.1 to 0.2 eV per atom above measured ones, but those of Pt's alloys with Cr or Fe (CrPt₃, FePt, FePt₃ and Fe₃Pt) lay about as far below.", "r²SCAN can give a metal moments that are too large, or that the real one lacks, and can choose the wrong order."], "structure": {"cell": {"a": 2.892, "b": 8.418, "c": 11.337}, "sites": [["Cr", "4c", 0, -0.0006, 0.25], ["Cr", "8f", 0, 0.2823, 0.1183], ["Ir", "4a", 0, 0, 0], ["B", "4c", 0, 0.7056, 0.25], ["B", "8f", 0, 0.4136, 0.625]], "relaxed_in": "r²SCAN", "before_relaxation": {"source": "a guess, made by putting other elements into a known structure and scaling its cell", "space_group": "Cmcm", "cell": {"a": 3.05, "b": 8.158, "c": 10.394}, "sites": [["Cr", "4c", 0, 0.0006, 0.25], ["Cr", "8f", 0, 0.2879, 0.1071], ["Ir", "4a", 0, 0, 0], ["B", "4c", 0, 0.7063, 0.25], ["B", "8f", 0, 0.4143, 0.6028]]}}, "values": {"formation_energy_eV_per_atom": -0.289, "energy_above_hull_meV_per_atom": 99, "cohesive_energy_eV_per_atom": 5.45, "band_gap_eV": 0.0, "states_at_fermi_level_per_eV_per_atom": 0.35, "unenhanced_sommerfeld_coefficient_mJ_per_K2_per_mol_of_atoms": 0.82, "density_g_per_cm3": 9.16, "volume_Å3_per_atom": 9.86, "magnetic_order": "antiferromagnetic", "kind_of_order_is_decided_in_this_method": true, "net_moment_μB_per_formula_unit": 0.0, "formation_energy_with_spin_orbit_eV_per_atom": -0.287, "band_gap_with_spin_orbit_eV": 0.0, "states_at_fermi_level_with_spin_orbit_per_eV_per_atom": 0.35, "dimensions_of_bonding": 3, "is_polar": false, "nearest_neighbours_Å": {"B–B": 1.74, "Cr–B": 2.15, "Ir–B": 2.15}, "neighbours": {"Cr1": "7 B (4 at 2.15, 2 at 2.26 and 1 at 2.47 Å), 8 Cr (4 at 2.77, 2 at 2.81 and 2 at 2.89 Å) and 2 Ir at 2.83 Å", "Cr2": "5 B (2 at 2.18, 2 at 2.19 and 1 at 2.56 Å), 3 Ir (2 at 2.69 and 1 at 2.73 Å) and 6 Cr at 2.77 to 2.99 Å [1 more B at 2.97 Å]", "Ir": "4 B at 2.15 Å, 8 Cr (4 at 2.69, 2 at 2.73 and 2 at 2.83 Å) and 2 Ir at 2.89 Å", "B1": "2 B at 1.74 Å (109° apart) and 7 Cr (4 at 2.18, 2 at 2.26 and 1 at 2.47 Å)", "B2": "1 B at 1.74 Å, 2 Ir at 2.15 Å and 5 Cr (2 at 2.15, 2 at 2.19 and 1 at 2.56 Å)"}, "lowest_mixture_of_other_formulas": [{"formula": "CrB", "space_group": "I4_1/amd", "share_of_atoms": 0.791, "formation_energy_eV_per_atom": -0.424, "structure_is_from": "the Materials Project"}, {"formula": "CrIr3", "space_group": "Pm-3m", "share_of_atoms": 0.132, "formation_energy_eV_per_atom": -0.249, "structure_is_from": "the Materials Project"}, {"formula": "Ir4B3", "space_group": "Fmm2", "share_of_atoms": 0.077, "formation_energy_eV_per_atom": -0.26, "structure_is_from": "our own calculations"}], "energy_above_that_mixture_meV_per_atom": 99}, "notes_on_the_results": {"notes": ["DFT reaches this structure both by itself and after a learned potential has taken the relaxation's first steps. No distortion of lower symmetry was looked for, except any that an order of spins or orbitals brings, so the crystal may be unstable against one.", "The formation energy is relative to antiferromagnetic bcc Cr, fcc Ir and α-rhombohedral B."]}, "run_times": {"relaxation_and_ground_state": ["The learned potential PET-OMat, first guess at the structure, which DFT may not use (14 atoms): 7 s on 4 vCPUs (AMD EPYC).", "r²SCAN single point, 2 runs (14 atoms, spin-polarised): 3.1 min (80 k-points) and 3.7 min (96 k-points) on 4 vCPUs (AMD EPYC).", "r²SCAN single point, 7 runs (spin-polarised, light settings): from 30 s (14 atoms, 384 k-points) to 3.0 min (14 atoms, 300 k-points) on 16 vCPUs (AMD EPYC), summing to 9.2 min.", "r²SCAN relaxation, 18 runs: from 11 s (14 atoms, 288 k-points, spin-polarised, 4 steps) to 3.1 min (28 atoms, 144 k-points, spin-polarised, 16 steps) on 16 vCPUs (AMD EPYC), summing to 14 min.", "r²SCAN single point, 2 runs (14 atoms, light settings): 14 s (300 k-points) and 15 s (450 k-points) on 4 vCPUs (AMD EPYC).", "r²SCAN single point, 70 runs (spin-polarised): from 6 s (14 atoms, 288 k-points, light settings) to 62 s (14 atoms, 450 k-points, light settings) on 16 vCPUs (AMD EPYC), summing to 28 min.", "r²SCAN single point with band energies (14 atoms, 648 k-points, bands at 302 k-points, spin-polarised): 45 s on 16 vCPUs (AMD EPYC).", "r²SCAN single point with density of states (14 atoms, 180 k-points, 1,440-point k-mesh for the density of states, spin-polarised): 28 s on 16 vCPUs (AMD EPYC).", "r²SCAN+SOC single point with density of states (14 atoms, 180 k-points, 1,440-point k-mesh for the density of states): 95 s on 16 vCPUs (AMD EPYC).", "Together these used 15 vCPU-hours."]}}